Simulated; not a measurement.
{"formula": "FePt2Cu", "space_group": "P4/mmm", "property": "relaxed structure and formation energy", "method": {"name": "r²SCAN", "program": "our DFT code", "known_error": "On magnetic metals in our tests, it missed measured formation enthalpies by 0.08 eV per atom and volumes by 2% on average."}, "notes": ["A learned potential took the relaxation's first steps, and DFT finished it. No distortion of lower symmetry was looked for, except any that an order of spins or orbitals brings, so the crystal may be unstable against one.", "The values with spin–orbit coupling rest on a further run, with no atom moved and the spins started along c. All the others leave it out. In our tests on six compounds, our DFT code and VASP differed by 0.01 eV per atom on average in the coupling's effect on the formation energy.", "The hull is built from a list of measured and predicted phases of these elements, in the same method. Most of those were relaxed by a learned potential and then loosely by DFT, which in a few left the potential's cell as it was.", "In our tests the cohesive energies of 22 transition metals missed by 0.4 eV per atom on average, and a compound carries its elements' errors in proportion.", "The states at the Fermi level are averaged over about 0.1 eV.", "The formation energy is relative to ferromagnetic bcc Fe, fcc Pt and fcc Cu.", "The relaxed crystal is itself among the listed phases, one from the Materials Project.", "r²SCAN puts the magnetic metals Cr, Fe and Co too low in energy beside many of their compounds, so one that has been made can seem unstable, most of all where that element is among its competing phases. In our tests, the formation energies of CoSb, Co₂P, Zr₂Co, HfCo₂, FeGe, FeSi and Cr₃Si lay about 0.1 to 0.2 eV per atom above measured ones, but those of Pt's alloys with Cr or Fe (CrPt₃, FePt, FePt₃ and Fe₃Pt) lay about as far below.", "r²SCAN can give a metal moments that are too large, or that the real one lacks, and can choose the wrong order."], "values": {"formation_energy_eV_per_atom": -0.306, "energy_above_hull_meV_per_atom": 21, "cohesive_energy_eV_per_atom": 5.29, "band_gap_eV": 0.0, "states_at_fermi_level_per_eV_per_atom": 0.29, "unenhanced_sommerfeld_coefficient_mJ_per_K2_per_mol_of_atoms": 0.69, "density_g_per_cm3": 15.46, "volume_Å3_per_atom": 13.69, "magnetic_order": "antiferromagnetic", "kind_of_order_is_decided_in_this_method": true, "net_moment_μB_per_formula_unit": 0.0, "formation_energy_with_spin_orbit_eV_per_atom": -0.289, "band_gap_with_spin_orbit_eV": 0.0, "states_at_fermi_level_with_spin_orbit_per_eV_per_atom": 0.3, "dimensions_of_bonding": 3, "is_polar": false, "nearest_neighbours_Å": {"Fe–Pt": 2.65, "Pt–Cu": 2.65}, "neighbours": {"Fe": "8 Pt at 2.65 Å and 4 Cu at 2.78 Å [cuboctahedron]", "Pt": "4 Fe at 2.65 Å, 4 Cu at 2.65 Å and 4 Pt at 2.78 Å [cuboctahedron]", "Cu": "8 Pt at 2.65 Å and 4 Fe at 2.78 Å [cuboctahedron]"}, "shortest_distances_of_other_pairs_Å": {"Fe–Fe": 3.54, "Cu–Cu": 3.54}, "lowest_mixture_of_other_formulas": [{"formula": "Fe4Pt5Cu", "space_group": "P4/mmm", "share_of_atoms": 0.455, "formation_energy_eV_per_atom": -0.317, "structure_is_from": "Alexandria"}, {"formula": "PtCu3", "space_group": "Pm-3m", "share_of_atoms": 0.273, "formation_energy_eV_per_atom": -0.158, "structure_is_from": "the Materials Project"}, {"formula": "FePt3", "space_group": "Pm-3m", "share_of_atoms": 0.273, "formation_energy_eV_per_atom": -0.297, "structure_is_from": "the Materials Project"}], "energy_above_that_mixture_meV_per_atom": -37}, "measured": ["Measured: density 15.6 g/cm³ (tulameenite, calculated from lattice constants, X-ray cell).", "Measured: density 14.9 g/cm³ (tulameenite)."], "structure": {"cell": {"a": 3.933, "c": 3.539}, "sites": [["Fe", "1a", 0, 0, 0], ["Pt", "2e", 0, 0.5, 0.5], ["Cu", "1c", 0.5, 0.5, 0]], "relaxed_in": "r²SCAN", "before_relaxation": {"source": "a calculated one from the Materials Project", "space_group": "P4/mmm", "cell": {"a": 3.944, "c": 3.54}, "sites": [["Fe", "1a", 0, 0, 0], ["Pt", "2e", 0, 0.5, 0.5], ["Cu", "1c", 0.5, 0.5, 0]]}}, "notes_on_the_results": {"notes": ["The crystal lies 21 meV per atom above another structure of this formula, one from OQMD in space group I4/mmm. That structure has a formation energy of −0.327 eV per atom and 13.7 Å³ per atom, and is listed with 4 atoms in its primitive cell. On its own mesh of k-points, that structure's gap is zero in r²SCAN (a full calculation may find another magnetic order).", "Its electrons could fill whole bands, but these overlap the next by at least 1.22 eV."]}, "run_times": {"relaxation_and_ground_state": ["Our DFT code, r²SCAN single point, 15 runs: from 3 s (4 atoms, 768 k-points, light settings) to 37 s (8 atoms, 784 k-points, spin-polarised) on 4 vCPUs, summing to 3.8 min.", "Our DFT code, r²SCAN single point (16 atoms, 256 k-points, spin-polarised, light settings): 15 s on 16 vCPUs (AMD EPYC).", "Our DFT code, r²SCAN relaxation (4 atoms, 686 k-points, spin-polarised, 5 steps): 41 s on 4 vCPUs (AMD EPYC).", "Our DFT code, r²SCAN relaxation, 2 runs (spin-polarised): 31 s (8 atoms, 350 k-points, 5 steps) and 84 s (4 atoms, 3,744 k-points, 6 steps) on 16 vCPUs.", "Our DFT code, r²SCAN single point with band energies (8 atoms, 784 k-points, bands at 213 k-points, spin-polarised): 23 s on 16 vCPUs (AMD EPYC).", "Our DFT code, r²SCAN single point with density of states (8 atoms, 250 k-points, 2,000-point k-mesh for the density of states, spin-polarised): 33 s on 16 vCPUs (Intel Xeon).", "Our DFT code, r²SCAN+SOC single point with density of states (8 atoms, 250 k-points, 2,000-point k-mesh for the density of states): 72 s on 16 vCPUs (AMD EPYC).", "Together these used 87 vCPU-minutes."]}}